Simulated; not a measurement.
{"series": "infrared bands: on bare monoclinic HfO₂(-111): a precursor of Si dissociates at its bond to Cl", "what_changes": "the rest of the precursor", "about": "These values are gathered from the members' own records, and the series may have further members that aren't given here. A pair of members is compared in the methods that have both. The methods disagree on it if two put it in opposite orders, each by more than any stated margin, and it's otherwise too close to tell if one is within that margin. Signs are counted likewise. A percentage is null where the mean size is within the margin. Agreement between methods doesn't show that they're right.", "quantities": [{"quantity": "the harmonic wavenumber of the highest heavy-atom stretch of O on two A and M, after the step, in cm⁻¹", "methods_and_checks": ["Plane-wave PAW DFT on slabs in VASP 6.6.1, with each method's force constants at its own minimum, for the atoms around the named group alone. In the quantity's name, M stands for an added group's central atom, A for one of the face's own atoms other than C, N, O or a chalcogen, and Hal for a halogen. A mean is over r²SCAN+rVV10's modes of that motion, by our code's assignment, whatever their phase or intensity, so neither it nor a highest mode need be where a member's band peaks. The other methods' modes are matched to those. Anharmonicity, which these values lack, lowers a stretch of H by about 4%, or more if it's hydrogen-bonded. Against 27 measured bands of groups on oxides and nitrides, mostly as powders or films, r²SCAN+rVV10's wavenumbers (with anharmonicity for stretches of H, and otherwise harmonic) are a median 1.5% off, or 27 cm⁻¹, with 11 too high. 25 are within 6%, and the worst is 9% off. Of 24 differences of 20 cm⁻¹ or more between like bands, 19 have the right sign, and their median error is 60%. 2 more measured bands couldn't be matched with a calculated one. 1 hadn't finished, and couldn't turn the verdict. That missed our marks, which were a median of 2.5%, nine in ten within 6%, four signs in five, and differences to 50%."], "members": [{"member": "SiCl₄", "note": "Here it's the highest heavy-atom stretch of O on two Hf and Si.", "r²SCAN+rVV10": 971.0, "rev-vdW-DF2": 933.0, "PBEsol": 943.0}, {"member": "SiMe₃Cl", "note": "Here it's the highest heavy-atom stretch of O on two Hf and Si. Its own record lists a doubt.", "r²SCAN+rVV10": 880.0, "rev-vdW-DF2": 847.0, "PBEsol": 847.0}], "agreement": {"margin": 10.0, "all methods": {"on_each_member's_sign": {"agree": 2, "disagree": 0}, "on_each_pair's_order": {"agree": 1, "disagree": 0}}, "rev-vdW-DF2 against r²SCAN+rVV10": {"on_each_member's_sign": {"agree": 2, "disagree": 0}, "on_each_pair's_order": {"agree": 1, "disagree": 0}, "mean_difference": -35.5, "mean_absolute_difference_as_percent_of_the_mean_size": 3.8, "mean_absolute_difference_in_changes_between_members_as_percent_of_their_mean_size": 5.5}, "PBEsol against r²SCAN+rVV10": {"on_each_member's_sign": {"agree": 2, "disagree": 0}, "on_each_pair's_order": {"agree": 1, "disagree": 0}, "mean_difference": -30.5, "mean_absolute_difference_as_percent_of_the_mean_size": 3.3, "mean_absolute_difference_in_changes_between_members_as_percent_of_their_mean_size": 5.5}}}]}